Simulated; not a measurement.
{"formula": "K2U(BO3)2", "space_group": "R-3m", "property": "electric field gradients and quadrupole couplings", "method": {"name": "r²SCAN+U (U = 1 eV on uranium)", "program": "dft", "known_error": "In our tests on 74 crystals, none a known magnet or with a U, 83 quadrupole couplings lay typically 10% from the measured ones, but small ones can be far off, and in four salts with nearly degenerate d orbitals Fe's Mössbauer splittings were mostly 1.6 to 3 times too large."}, "notes": ["The gradients are for atoms at rest. Vzz is the tensor's principal value of largest size. A coupling is the size of eQVzz/h, for the isotope's tabulated quadrupole moment Q (Stone, IAEA, INDC(NDS)-0833, 2021).", "Spin–orbit coupling is left out, which can move the gradients at and beside U. In our tests it moved some heavy elements' by next to nothing, and Bi's in Bi₂Se₃ by over half.", "The remaining notes are on the crystal's structure and ground state.", "The ground state's moments on uranium are the spins alone, without the orbital moments that spin–orbit coupling brings. The real moments on uranium, and their order, may be quite different, or they may vanish.", "In our tests on UO₂, CeO₂ and CeF₃, the gap in r²SCAN+U was about 1 to 3 eV too narrow (against the measured gaps in Chen and Kaltsoyannis, J. Phys. Chem. C 126, 11426, 2022; Lukens et al., Chemical Science, 2023; and Itoh et al., Journal of Luminescence, 2009).", "r²SCAN+U can choose the wrong magnetic order, or give one to a crystal that really has none."], "caution": "Some of these results are doubtful; see the notes after them.", "values": {"sites": {"K": {"Vzz_1e21_V_per_m2": 1.82, "asymmetry": 0.01, "isotope": "39K", "quadrupole_coupling_size_MHz": 2.65, "highest_NQR_line_MHz": 1.33}, "U": {"Vzz_1e21_V_per_m2": null}, "B": {"Vzz_1e21_V_per_m2": 2.68, "asymmetry": 0.02, "Vzz_axis": "along c", "isotope": "11B", "quadrupole_coupling_size_MHz": 2.63, "highest_NQR_line_MHz": 1.31}, "O": {"Vzz_1e21_V_per_m2": -5.82, "asymmetry": 0.77, "isotope": "17O", "quadrupole_coupling_size_MHz": 3.6, "highest_NQR_line_MHz": 0.99}}}, "structure": {"cell": {"a": 5.481, "c": 18.057}, "sites": [["K", "6c", 0, 0, 0.2085], ["U", "3a", 0, 0, 0], ["B", "6c", 0, 0, 0.4094], ["O", "18h", 0.1452, 0.8548, 0.5906]], "relaxed_in": "r²SCAN+U (U = 1 eV on uranium)", "starting_structure": "a calculated one from the Alexandria database"}, "ground_state": {"method": "r²SCAN+U", "program": "dft", "energy_above_hull_meV_per_atom": 19, "magnetic_order": "ferromagnetic", "kind_of_order_is_decided_in_this_method": false}, "notes_on_the_results": {"notes": ["In 10²¹ V/m², Vzz comes out as −13.3 (asymmetry 0.99) at U. That isn't given as a value, since the f shell may be partly filled, and this calculation can't be relied on for which of its orbitals are filled.", "By Löwdin's projections, B's p orbital along the axis of Vzz holds 0.54 electrons, and the two across it 0.64 each on average. These counts move charge from anions to cations, so they compare only between sites with like neighbours, and to about 0.03 electron. In our tests an imbalance of under 0.2 electron followed the gradient poorly.", "The gradients are those of the magnetic state, whose order, uneven filling of the orbitals or slight distortion can give a site a gradient or an asymmetry that the structure's symmetry forbids. Where it makes a site's atoms differ, the largest is given. Vzz runs from −5.82 to −5.57 at O. An NQR line leaves out the hyperfine field of that order, which would split it.", "Where the asymmetry is near 1, Vzz's sign and axis say little.", "The remaining notes are on the crystal's structure and ground state.", "The magnetic order is undecided, since the lowest states are too close to rank with confidence.", "The gap depends on the order: in r²SCAN+U and on the same k-points, another state, with opposed spins and no net moment, has a gap that is 0.23 eV wider.", "An order of the f orbitals strains the crystal by up to 0.4% and shifts atoms by up to 0.03 Å, which is averaged out in the structure that is given.", "The electrons with a U may settle in several states, and this is the lowest that a search found in this cell."]}, "run_times": {"this_property": ["r²SCAN+U single point with electric field gradients (11 atoms, 288 k-points, spin-polarised): 31 s on 16 vCPUs (Intel Xeon).", "r²SCAN+U single point (11 atoms, 288 k-points, spin-polarised): 38 s on 16 vCPUs (Intel Xeon).", "Together these used 18 vCPU-minutes."]}}